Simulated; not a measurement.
{"formula": "HoB2", "space_group": "P6/mmm", "property": "relaxed structure and ground state", "method": {"name": "PBE", "program": "VASP 6.6.1", "in_general": "The crystal is relaxed with density functional theory in VASP, a plane-wave PAW code, using PBE, a GGA functional, with spin. DFT starts from a learned potential's guess (PET-MAD or PET-OMat) where that lies near the starting structure, and from the starting structure too where the guess goes far. A few collinear magnetic orders are tried wherever a moment survives, and the relaxation keeps the starting symmetry unless such an order lowers it. All this is at 0 K, for perfectly ordered crystals, without zero-point energy, spin–orbit coupling, a Hubbard U or long-range dispersion forces. VASP gives the energies, forces and stresses, and our own optimiser moves the atoms and the cell, with the stress corrected for the finite cutoff.", "caveats": ["Holding 4f in the core can leave false steps in formation energy against La and Lu, which keep it in the valence. We haven't measured them in PBE. A frozen 4f shell overstates the lanthanides' contraction. In our r²SCAN tests against measured cells, insulators' volumes were typically 2% too large with Pr or Nd and 1 to 2% too small with Dy to Tm, against 0.5% too large with Y, La or Lu.", "Our PAW files hold the 4f electrons of Ho in the core, as those of a trivalent ion, so its 4f moments and levels are left out unless a method treats that shell by name."]}, "notes": ["Ho is calculated as trivalent, with its 4f electrons held in the core, so their moment and levels are left out.", "Holding 4f in the core can leave false steps in formation energy against La and Lu, which keep it in the valence. We haven't measured them in PBE. A frozen 4f shell overstates the lanthanides' contraction. In our r²SCAN tests against measured cells, insulators' volumes were typically 2% too large with Pr or Nd and 1 to 2% too small with Dy to Tm, against 0.5% too large with Y, La or Lu."], "structure": {"cell": {"a": 3.281, "c": 3.835}, "sites": [["Ho", "1a", 0, 0, 0], ["B", "2d", "1/3", "2/3", 0.5]], "relaxed_in": "PBE", "starting_structure": "a measured one from the Crystallography Open Database", "before_relaxation": {"space_group": "P6/mmm", "cell": {"a": 3.281, "c": 3.813}, "sites": [["Ho", "1a", 0, 0, 0], ["B", "2d", "1/3", "2/3", 0.5]]}}, "values": {"volume_Å3_per_atom": 11.92, "density_g_per_cm3": 8.67, "formation_energy_eV_per_atom": -0.595, "band_gap_eV": 0.0, "magnetic_order_without_4f_moments": "none"}, "measured": ["Measured at an unlisted temperature: a = 3.281 Å and c = 3.813 Å (Institute of Physics, Conference Series 37, 255, 1978; COD 1510717). The relaxed volume is 0.6% larger."], "notes_on_the_results": {"notes": ["Relaxed HoB₂: space group P6/mmm, 3 atoms in the primitive cell, 11.92 Å³ per atom, 8.67 g/cm³", "Neighbours: Ho has 12 B at 2.70 Å and 6 Ho at 3.28 Å. B has 3 B at 1.89 Å and 6 Ho at 2.70 Å.", "Formation energy: −0.595 eV per atom, from hcp Ho (space group P6_3/mmc) and α-rhombohedral B (space group R-3m).", "Magnetism: no moments. No lower state came from starting with parallel spins. Ho's 4f moment is left out, since its 4f electrons are held in the core.", "Band gap (PBE): none, so it is a metal. The density of states at the Fermi level, averaged over about 0.1 eV, is 0.32 per eV per atom."]}, "run_times": {"this_calculation": ["VASP, PBE single point, 3 runs (3 atoms, light settings): from 5 s (800 k-points) to 8 s (800 k-points, spin-polarised) on 16 vCPUs (AMD EPYC), summing to 20 s.", "The learned potential PET-OMat, finite-difference Hessian to precondition DFT's relaxation, 2 runs (3 atoms): 8 s each on 4 vCPUs (Intel Xeon).", "VASP, PBE relaxation, 2 runs (3 atoms, 2 steps): 9 s (648 k-points) and 18 s (3,584 k-points) on 16 vCPUs (AMD EPYC).", "VASP, PBE single point with band energies (3 atoms, 1,440 k-points, bands at 248 k-points): 10 s on 16 vCPUs (AMD EPYC).", "Together these used 16 vCPU-minutes."]}}